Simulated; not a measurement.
{"property": "adsorption energy", "adsorbate": "CF2", "adsorbate_name": "difluorocarbene", "adsorbate_formula": "CF2", "surface": "bare Ru(10-10)", "definition": "The energy of the slab with one adsorbate, less those of the relaxed clean slab and the free adsorbate, so that a negative one means binding. It has no zero-point, thermal or spin–orbit term.", "method": "Plane-wave PAW DFT, with a dipole correction and Gaussian smearing of 0.2 eV, extrapolated to none. r²SCAN+rVV10 relaxed the slabs at a cutoff of 570 eV with a Γ-centred 3×3 mesh. rev-vdW-DF2 and vdW-DF2 each relaxed the lowest structure and its references again, with no search of its own (so a looser form may be lower in it) and with the slab scaled to its own lattice, at 510 eV (570 for vdW-DF2). The free adsorbate is in a box, at Γ with 0.01 eV of smearing. The DFT code's cutoffs are the middle of a smooth edge, and its single points have its search for lower electronic states. The slab's runs have no spin, though r²SCAN+rVV10 would lower the clean one's free energy at this smearing by 0.22 eV by making it magnetic, which is probably an artefact.", "slab": "The slab was cut from the bulk crystal, with 8 atomic layers. The lowest 4 are held at the bulk's places. Its cell has 64 Ru, and one adsorbate on one side, which is 1.09 per nm².", "search": "The learned potential PET-MAD with D3 and another learned potential proposed poses from 208 starts and 24 further moves. DFT took a few steps in 12 trials, and went on to relax 5. The search was for the whole molecule, and didn't look for its reactions, whose products may lie much lower. Starts were put in contact, so a barrier may lie between the gas and a structure here.", "known_errors": "Against 21 measured energies of atoms, CH₃, CO and NO on late transition metals, most at a higher coverage than ours, r²SCAN+rVV10 failed our check. It missed them by 0.55 eV on average (23% of their mean), always binding too strongly, and changes between like cases by 0.14 eV (38%). The other methods' errors in the energies were 20% in rev-vdW-DF2, 8% in vdW-DF2 and 8% in RPBE. For CO and NO alone r²SCAN+rVV10's error was 51%, and it put CO on another site on 4 of 5 metals where it is measured on top. None of those adsorbates had F. Against the RPA on its own structures, on Cu, Ru, Mo and TiN, r²SCAN+rVV10 bound molecules more strongly by 0.42 eV on average (44%, in 38 cases), and atoms and radicals by 0.45 eV (12%, in 17). rev-vdW-DF2 did so by 21% and 13%. In 70 random cases, two searches that were at least as thorough as this one differed by over 0.05 eV in five (by up to 1.2 eV, or about 50%), and in a sixth only one of them found a minimum with the molecule whole. So a lower structure is missed in a few per cent or more. In 25 cases, 1.3 to 2 times the area moved the energy by 0.02 eV on average (1%), and 0.19 at most. On ten metallic faces two more held layers moved CO's and O's energies by 0.06 eV on average (2%), and by 0.13 at most.", "adsorption_energy_eV": {"r²SCAN+rVV10": -3.01, "rev-vdW-DF2": -2.75, "vdW-DF2": -2.14}, "agreement": "The 3 functionals agree on the sign. They span 0.87 eV, or 29% of r²SCAN+rVV10's value.", "lower_product_from_another_start": {"about": "So in r²SCAN+rVV10 the whole adsorbate is at best metastable. The barrier to this wasn't calculated and may be high, and other products may lie lower.", "binding": "It is split into CF (bonded to the surface's Ru) and F (bonded to the surface's Ru). Within the adsorbate 1 C–F bond opened.", "energy_from_the_same_zero_eV": {"r²SCAN+rVV10": -4.49, "rev-vdW-DF2": -4.17, "vdW-DF2": -3.57}}, "in_r²SCAN+rVV10": {"geometry": {"about": "A bond here is a distance within 0.4 Å of the sum of two covalent radii, or 0.3 Å with H.", "binding": "Its C is bonded to 2 Ru of the surface; 1 of its F is bonded to 1 Ru of the surface.", "bonds_to_the_surface": {"adsorbate C (which had bonds to 2 F) to surface Ru": {"ang": [2.05, 2.06], "bond_index_ICOBI": [0.68, 0.66]}, "adsorbate F (which had bonds to 1 C) to surface Ru": {"ang": [2.38], "bond_index_ICOBI": [0.09]}}, "height_of_its_lowest_C_over_the_outermost_Ru_ang": 1.24, "its_most_changed_bonds_free_and_adsorbed_ang": {"C–F": [[1.305, 1.436], [1.305, 1.356]]}, "angles_free_and_adsorbed_deg": {"at its bonded C": [[104.5], [101.5]]}, "largest_move_in_the_slab_but_for_H_ang": {"Ru": 0.07}, "shortest_distance_to_its_periodic_images_ang": 8.11}, "parts_of_the_energy_eV": {"straining_the_slab": 0.09, "straining_the_adsorbate": 0.32, "joining_the_two_in_those_shapes": -3.42}, "rVV10's_term_within_the_whole_eV": -0.26, "bader_charges_e": {"net_on_the_adsorbate's_atoms": -0.58, "at_its_closest_bonds_before_and_after": {"adsorbate C (which had bonds to 2 F)": [1.37, 0.74], "adsorbate F (which had bonds to 1 C)": [-0.69, -0.64], "surface Ru": [-0.02, 0.14]}}, "dipole_of_the_free_adsorbate_debye": 0.68, "work_function_clean_and_covered_eV": [4.83, 5.04], "d_band_centre_of_the_clean_site_from_the_fermi_level_eV": {"Ru": -1.82}, "vibrations": {"about": "Harmonic and unscaled. The slab is fixed but for atoms bonded to the adsorbate (unless 6.5 or more times as heavy as their partner), so some modes are partly the slab's. The zero-point change is with all of it fixed. The adsorbed list has only modes with over 12% of their kinetic energy on the adsorbate. Modes against the surface are rough, and those under 100 cm⁻¹ aren't listed.", "free_per_cm": [1214, 1086, 669], "adsorbed_per_cm": [1025, 763, 560, 507, 292, 261, 149, 142, 140], "change_of_zero_point_energy_on_adsorption_eV": 0.05}, "other_relaxed_structures": [{"binding": "Its C is bonded to 2 Ru of the surface.", "closest_bonds": ["adsorbate C (which had bonds to 2 F) to surface Ru, 2.07 Å", "adsorbate C (which had bonds to 2 F) to surface Ru, 2.07 Å"], "energy_from_the_same_zero_eV": -2.99}, {"binding": "Its C is bonded to 1 Ru of the surface.", "closest_bonds": ["adsorbate C (which had bonds to 2 F) to surface Ru, 1.88 Å"], "energy_from_the_same_zero_eV": -2.99}], "structure": {"about": "In Å, from the slab's nearest atom, with z along the outward normal.", "cell_ang": [[10.788, 0.0, 0.0], [-5.394, 8.504, 0.0], [0.0, 0.0, 25.0]], "adsorbate": ["C 0.49 0.69 1.87", "F -0.58 1.21 2.67", "F 1.18 -0.04 2.78"], "nearest_atoms_of_the_slab": ["Ru 0.00 0.00 0.00", "Ru 1.33 2.14 0.67", "Ru -1.40 2.17 0.65", "Ru 1.37 -2.15 0.64", "Ru 2.73 -0.01 -0.07", "Ru -1.37 -2.14 0.64", "Ru -2.70 -0.02 -0.06", "Ru -0.01 2.11 -1.59", "Ru 4.05 2.12 0.62", "Ru 0.00 4.25 -0.06"]}}, "as_the_other_functionals_relaxed_it": {"rev-vdW-DF2": {"lattice_longer_by_percent": 0.5, "bond_from_its_C_to_Ru_ang": 2.07}, "vdW-DF2": {"lattice_longer_by_percent": 3.6, "binding": "Its C is bonded to 2 Ru of the surface.", "bond_from_its_C_to_Ru_ang": 2.1}}, "orbital_levels_from_the_vacuum_eV": {"about": "An empty level within 1.2 eV of the vacuum is left out.", "r²SCAN+rVV10": {"free_adsorbate": {"highest_filled": -7.59, "lowest_empty": -3.33}}}, "runs_below": "They are those on the slab with its adsorbate, and any that ran out of memory. The references' had like inputs, and are left out with their warnings. The first steps were stopped after six on purpose, which the DFT code can call a failure.", "run_times": ["relaxations with a learned potential, and not DFT (67 atoms): 22 s on one shared H100.", "search for poses with the learned potential PET-MAD-S 1.6.0 and D3 (67 atoms): 553 s on 16 vCPUs (Intel Xeon).", "r²SCAN+rVV10 first steps from several poses in the DFT code, 4 runs (67 atoms): 621 to 1,197 s each on 8 vCPUs (AMD EPYC, Intel Xeon).", "r²SCAN+rVV10 relaxation, 3 runs (67 atoms): 306 to 595 s each on 8 vCPUs (AMD EPYC, Intel Xeon).", "r²SCAN+rVV10 forces at displaced structures, for vibrations, in the DFT code (67 atoms): 4,911 s on 8 vCPUs (Intel Xeon).", "r²SCAN+rVV10 single point, 4 runs (67 atoms): 392 to 667 s each on 8 vCPUs (Intel Xeon).", "rev-vdW-DF2 relaxation, 2 runs (67 atoms): 141 to 158 s each on 8 vCPUs (AMD EPYC).", "rev-vdW-DF2 single point, 2 runs (67 atoms): 168 to 180 s each on 8 vCPUs (Intel Xeon).", "vdW-DF2 relaxation, 2 runs (67 atoms): 312 to 520 s each on 8 vCPUs (Intel Xeon).", "vdW-DF2 single point, 2 runs (67 atoms): 218 to 236 s each on 8 vCPUs (Intel Xeon)."]}